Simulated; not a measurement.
{"formula": "SrFeRuGe2", "space_group": "I-4m2", "property": "Bader charges", "method": {"name": "r²SCAN, with Bader's analysis of the density", "program": "our DFT code", "known_error": "In our tests on over 100 crystals, our DFT code's and VASP's mean charges of an element differed by 0.01 e in the median, and by about 0.3 e at most, in perchlorates, where our DFT code's match a calculation with all the electrons."}, "notes": ["A Bader charge is not an oxidation state: in a salt it's usually smaller, and in an alloy it also counts how the atoms share the space.", "Our own script averages the atoms' charges, and gives any maximum of the density on a bond between two like atoms of a non-metal or metalloid to those atoms.", "Electrons between the atoms, as in an electride, count as an atom's unless the density has a maximum there.", "The remaining notes are on the crystal's structure and ground state.", "r²SCAN puts the magnetic metals Cr, Fe and Co too low in energy beside many of their compounds, so one that has been made can seem unstable, most of all where that element is among its competing phases.", "A non-collinear magnetic order, of which none was calculated, may be lower.", "r²SCAN can give a metal moments that are too large, or that the real one lacks, and can choose the wrong order."], "caution": "The crystal's structure or ground state is in some doubt; see the notes after the results.", "structure": {"cell": {"a": 4.061, "c": 11.367}, "sites": [["Sr", "2a", 0, 0, 0], ["Fe", "2c", 0, 0.5, 0.25], ["Ru", "2d", 0, 0.5, 0.75], ["Ge", "4e", 0, 0, 0.3712]], "relaxed_in": "r²SCAN", "starting_structure": "a calculated one from the Alexandria database"}, "values": {"mean_charges_e": {"Sr": 1.37, "Fe": 0.29, "Ru": -0.55, "Ge": -0.55}, "mean_basin_volumes_Å3": {"Sr": 17.8, "Fe": 13.8, "Ru": 20.2, "Ge": 20.9}}, "ground_state": {"method": "r²SCAN", "program": "our DFT code", "energy_above_hull_meV_per_atom": 53, "magnetic_order": "ferromagnetic", "kind_of_order_is_decided_in_this_method": false}, "notes_on_the_results": {"notes": ["The remaining notes are on the crystal's structure and ground state.", "The magnetic order is undecided, since the lowest states are too close to rank with confidence."]}, "run_times": {"this_property": ["Our DFT code, r²SCAN single point with Bader charges (5 atoms, 12×12×12 k-mesh, spin-polarised): 1.9 min on 4 vCPUs (AMD EPYC)."]}}